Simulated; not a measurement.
{"formula": "Sr2Sb2O7", "space_group": "Imma", "property": "band gap under pressure", "method": {"name": "r²SCAN, from cells of slightly less and more volume with the shape and atoms relaxed, at 0 K", "program": "dft", "known_error": "In our tests of r²SCAN on nine mostly stiff crystals without moments, the gap's dE/d ln V was on average 1.0 eV from the measured one and its dE/dP 7 meV per GPa, though a soft crystal's error per GPa can be many times that."}, "notes": ["The slopes leave out spin–orbit coupling, which can change them.", "The remaining notes are on the crystal's structure and ground state.", "The gap in r²SCAN is typically 20 to 30% too narrow, by our tests."], "structure": {"cell": {"a": 7.483, "b": 10.4, "c": 7.713}, "sites": [["Sr", "4a", 0, 0, 0], ["Sr", "4c", 0.25, 0.25, 0.25], ["Sb", "4b", 0, 0, 0.5], ["Sb", "4d", 0.25, 0.25, 0.75], ["O", "4e", 0, 0.25, 0.8467], ["O", "8h", 0, 0.0913, 0.2819], ["O", "16j", 0.203, 0.1188, 0.5695]], "relaxed_in": "r²SCAN", "starting_structure": "a calculated one from the Materials Project"}, "values": {"gap_slope_with_pressure_meV_per_GPa": 52.8, "gap_slope_with_log_volume_eV": -7.86, "least_direct_gap_slope_with_log_volume_eV": -8.4, "hydrostatic_bulk_modulus_GPa": 149}, "ground_state": {"method": "r²SCAN", "program": "dft", "energy_above_hull_meV_per_atom": 0, "band_gap_eV": 2.3, "band_gap_with_spin_orbit_eV": 2.31, "magnetic_order": "none"}, "notes_on_the_results": {"notes": ["With 2% less and more volume (steps of 0.02 in ln V), and the shape and atoms relaxed, the pressure changes by +3.12 and −2.84 GPa, which is a bulk modulus of 149 GPa. Each 1% of volume changes a by 0.31%, b by 0.33% and c by 0.37%.", "The r²SCAN gap changes by +158 meV when squeezed and by −156 meV when stretched, so dE/d ln V is −7.86 eV and dE/dP is 52.8 meV per GPa.", "The least direct gap changes by +169 meV when squeezed and by −167 meV when stretched, so its dE/d ln V is −8.40 eV and its dE/dP is 56.4 meV per GPa."]}, "run_times": {"this_property": ["r²SCAN relaxation in a fixed cell, 6 runs (22 atoms, 5×5×5 k-mesh): from 10 s (2 steps) to 16 s (4 steps) on 16 vCPUs, summing to 76 s.", "r²SCAN single point with band energies, 3 runs (22 atoms, 3×3×3 k-mesh, bands at 20 k-points): 11 to 13 s each on 4 vCPUs (AMD EPYC), summing to 36 s.", "Together these used 23 vCPU-minutes."]}}